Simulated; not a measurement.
{"formula": "Sb2S3", "space_group": "Pnma", "property": "a dopant's or impurity's charge states, levels and formation energy", "of": {"defect": "Ba on Sb's site", "site": ["Sb", "4c", 0.029, 0.25, 0.1735]}, "series": ["Guests on Sb's site in Sb2S3 (Pnma)", "Ba on Sb's site in different crystals"], "results": {"r²SCAN+rVV10": {"method": {"name": "r²SCAN+rVV10 supercell at one k-point, searched from several starting structures in PBEsol, corrected for its size, and set against HSE06's band edges, with the energies of the states that are stable or nearly so from a larger supercell of 120 atoms at four k-points", "program": "VASP 6.6.1 for the supercells and the alignment of the band edges, and our DFT code for the host's permittivities, gap in HSE06 and competing phases, with our own scripts for the search, the relaxations and the size correction", "known_error": "As it's run here, 23 levels of single acceptors were 0.20 eV from measured ones on average, or 48% of their mean depth, and mostly too deep. It gave no value for 1 more, which may be the harder ones. The tests of the method as it's run here weren't blind: the calculation, and our rules for which values count, were refined after results on those cases had been seen, though nothing was fitted to them. With earlier builds and no larger supercell, a blind test missed our pass mark on 15 acceptors, whose depths were 0.20 eV from measured ones on average (75% of the mean depth), and mostly too large. Formation energies were checked only for 8 interstitial 3d metals in Si, and were 0.43 eV (16%) from measured ones on average, and mostly too low.", "formation_energies": "They are VASP's, all lowered by 0.01 eV, which is our DFT code's difference from it on single points at a charge of −1, each with its own elements. That is because VASP's PAW files here are lighter."}, "values": {"host_band_gap_in_HSE06_eV": 1.83, "stable_charges": [1, -1], "transition_levels": [{"charges": "+1/-1", "above_valence_band_eV": 0.43, "below_conduction_band_eV": 1.4}], "formation_energy_with_fermi_level_at_valence_band_top_eV": {"+1": 0.6, "-1": 1.46}, "formation_energy_with_fermi_level_in_mid_gap_eV": 0.55, "growth_for_these_energies": {"favours_the_defect": "most", "chemical_potentials_from_elements_at_0_K_eV": {"Ba": -5.5, "Sb": -0.8}, "in_equilibrium_with": ["elemental S", "solid BaSb₂S₄ from the Materials Project"]}}, "bader_charges": {"method": "Bader's partition of r²SCAN+rVV10's density in our DFT code, on VASP's structures and spins, in units of e. They are usually much smaller than formal charges.", "by_the_cell's_charge": {"+1": {"guest": 1.47, "atom_that_it_replaces": 1.28, "nearest_neighbours": [{"element": "S", "count": 7, "mean_charge": -0.8, "in_the_perfect_crystal": -0.86}]}, "−1": {"guest": 1.47, "atom_that_it_replaces": 1.28, "nearest_neighbours": [{"element": "S", "count": 7, "mean_charge": -0.95, "in_the_perfect_crystal": -0.86}]}}}, "second_code": {"method": "Our DFT code repeated the stable states in r²SCAN+rVV10 as single points on VASP's structures and spins, with its own PAW files and its own energies of the elements. It then searched each for a lower electronic state, with the spin free and the atoms held. The structures, the band edges, any change in a larger supercell and any hydrogen-like estimate are taken from the first calculation, so those aren't checked.", "levels_above_valence_band": {"(+1/−1)": {"VASP_eV": 0.43, "dft_eV": 0.42, "difference_as_percent_of_the_gap": -0.2}}, "formation_energy_from_the_elements_in_mid_gap": {"VASP_eV": -4.14, "dft_eV": -4.16, "difference_as_percent": -0.3}, "search_by_charge": {"+1": "It found no state more than 0.05 eV lower.", "−1": "It found no state more than 0.05 eV lower."}}}, "HSE06": {"method": {"name": "HSE06 supercell at one k-point, with the atoms relaxed from where r²SCAN+rVV10 left them after a search in PBEsol, and corrected for its size, with r²SCAN+rVV10's changes of energy in a larger supercell of 120 atoms at four k-points", "program": "Our DFT code, after the semilocal runs in VASP 6.6.1, with our own scripts for the search, the relaxations and the size correction", "known_error": "As it's run here, 22 levels of single acceptors were 0.12 eV from measured ones on average, or 29% of their mean depth. It gave no value for 2 more, which may be the harder ones. The tests of the method as it's run here weren't blind: the calculation, and our rules for which values count, were refined after results on those cases had been seen, though nothing was fitted to them."}, "values": {"host_band_gap_eV": 1.84, "stable_charges": [1, -1], "transition_levels": [{"charges": "+1/-1", "above_valence_band_eV": 0.49, "below_conduction_band_eV": 1.35}]}}, "DD-RSH-CAM": {"method": {"name": "DD-RSH-CAM supercell at one k-point, with the atoms relaxed from where r²SCAN+rVV10 left them after a search in PBEsol, and corrected for its size, with r²SCAN+rVV10's changes of energy in a larger supercell of 120 atoms at four k-points", "program": "Our DFT code, after the semilocal runs in VASP 6.6.1, with our own scripts for the search, the relaxations and the size correction", "known_error": "As it's run here, 20 levels of single acceptors were 0.53 eV from measured ones on average, or 122% of their mean depth, and mostly too deep. We count that as a miss. It gave no value for 4 more, which may be the harder ones. The tests of the method as it's run here weren't blind: the calculation, and our rules for which values count, were refined after results on those cases had been seen, though nothing was fitted to them."}, "values": {"host_band_gap_eV": 1.81, "stable_charges": [1, -1], "transition_levels": [{"charges": "+1/-1", "above_valence_band_eV": 0.48, "below_conduction_band_eV": 1.33}]}}}, "agreement": "The functionals r²SCAN+rVV10, HSE06 and DD-RSH-CAM agree that this defect can turn positive (a donor level) or negative (an acceptor level), and that it is stable at a charge of +1 and −1. A level counts here however deep it is, and needn't dope the crystal. The one level that can be compared is (+1/−1): r²SCAN+rVV10, HSE06 and DD-RSH-CAM put it 23%, 27% and 27% of the way up their gaps, and differ by 4% of the gap. These results aren't independent: the hybrids start from r²SCAN+rVV10's structures and spins, or from each other's, and try no other charge, and r²SCAN+rVV10 takes HSE06's band edges.", "formation_energy_from_the_elements_in_mid_gap": {"about": "The guest comes from its element at 0 K, and any atom that it replaces returns to its own, so no compound limits their chemical potentials. The Fermi level is in the middle of HSE06's gap, and each method has its own lowest charge there. The elements have r²SCAN's structures and magnetic orders in each method, but for weak moments and moves worth under 0.05 eV, and any change that r²SCAN found in a larger supercell is added in each. Unless it's noted otherwise, the r²SCAN and rev-vdW-DF2 values are VASP's, shifted by our DFT code's difference from it on single points in r²SCAN. The HSE06 value comes from the same code and supercells as its levels, with no dispersion forces. The rev-vdW-DF2 value comes from single points in VASP on r²SCAN's structures and spins, at each charge within 0.5 eV of the lowest in r²SCAN. HSE06's and rev-vdW-DF2's formation energies haven't been checked against measurements.", "r²SCAN+rVV10": {"program": "VASP, shifted towards our DFT code", "charge": -1, "energy_eV": -4.16}, "HSE06": {"program": "our DFT code", "charge": -1, "energy_eV": -3.93, "by_charge_with_fermi_level_at_valence_band_top_eV": {"+1": -3.99, "−1": -3.02}}, "rev-vdW-DF2": {"program": "VASP, shifted towards our DFT code", "charge": -1, "energy_eV": -3.74}, "agreement": {"on_the_sign": "they agree", "spread_eV": 0.42, "spread_as_percent_of_the_mean_size": 11}}, "explaining_quantities": {"about": "These are for the first supercell, and the charges that came out stable, except those whose energy is only an estimate. Each functional relaxes from the last one's structure, and stops once it's predicted to gain under 8 meV more (16 in r²SCAN, after its first step), so distances may be a few hundredths of an Å off its own minimum, or still the last one's. One k-point can split bonds that should be equal, by as much as 6% for a soft centre in a narrow gap, and so a splitting of that size doesn't show a real distortion. A guest's move off its site may be false too. Orbitals are Kohn–Sham ones at the supercell's one k-point, which misses the band edges, and count from that functional's own valence-band top with no correction for the cell's charge, so they aren't transition levels. The nearest atoms needn't all be bonded.", "host_band_edges_on_r²SCAN+rVV10's_structure_with_the_mean_potentials_aligned": {"r²SCAN+rVV10": {"valence_band_top_eV": 0.0, "conduction_band_bottom_eV": 1.45}, "HSE06": {"valence_band_top_eV": -0.23, "conduction_band_bottom_eV": 1.6}}, "host_static_permittivity_in_r²SCAN_principal_values": [11.1, 76.5, 126.2], "r²SCAN+rVV10": {"moments_and_shares": "within VASP's atomic spheres", "nearest_atoms_of_the_replaced_atom_Å": {"S": [2.53, 2.54, 2.55, 3.11, 3.13, 3.16]}, "by_charge": {"+1": {"nearest_atoms_Å": {"S": [3.0, 3.05, 3.05, 3.11, 3.11, 3.11, 3.13]}, "guest_off_its_site_Å": 0.75, "largest_move_of_a_host_atom_Å": 0.96, "the_cell's_moment_μB": 0, "highest_filled_orbital": {"eV": -0.12, "percent_on_the_guest": 0}, "lowest_empty_orbital": {"eV": 1.61, "percent_on_the_guest": 0}}, "-1": {"nearest_atoms_Å": {"S": [3.08, 3.08, 3.09, 3.11, 3.11, 3.12, 3.23]}, "guest_off_its_site_Å": 0.57, "largest_move_of_a_host_atom_Å": 0.29, "the_cell's_moment_μB": 0, "highest_filled_orbital": {"eV": -0.1, "percent_on_the_guest": 0}, "lowest_empty_orbital": {"eV": 1.81, "percent_on_the_guest": 0}}}}, "HSE06": {"moments_and_shares": "Hirshfeld's and Voronoi's, in our DFT code", "nearest_atoms_of_the_replaced_atom_Å": {"S": [2.51, 2.53, 2.53, 3.12]}, "by_charge": {"+1": {"nearest_atoms_Å": {"S": [3.03, 3.04, 3.04, 3.11, 3.11, 3.11, 3.12]}, "guest_off_its_site_Å": 0.77, "largest_move_of_a_host_atom_Å": 1.0, "the_cell's_moment_μB": 0, "highest_filled_orbital": {"eV": -0.17, "percent_on_the_guest": 0}, "lowest_empty_orbital": {"eV": 2.11, "percent_on_the_guest": 0}}, "-1": {"nearest_atoms_Å": {"S": [3.06, 3.09, 3.1, 3.1, 3.1, 3.11, 3.25]}, "guest_off_its_site_Å": 0.59, "largest_move_of_a_host_atom_Å": 0.3, "the_cell's_moment_μB": 0, "highest_filled_orbital": {"eV": -0.14, "percent_on_the_guest": 0}, "lowest_empty_orbital": {"eV": 2.25, "percent_on_the_guest": 0}}}}, "DD-RSH-CAM": {"moments_and_shares": "Hirshfeld's and Voronoi's, in our DFT code", "nearest_atoms_of_the_replaced_atom_Å": {"S": [2.51, 2.53, 2.53, 3.12]}, "by_charge": {"+1": {"nearest_atoms_Å": {"S": [3.03, 3.04, 3.04, 3.11, 3.11, 3.11, 3.12]}, "guest_off_its_site_Å": 0.77, "largest_move_of_a_host_atom_Å": 1.0, "the_cell's_moment_μB": 0, "highest_filled_orbital": {"eV": -0.18, "percent_on_the_guest": 0}, "lowest_empty_orbital": {"eV": 2.08, "percent_on_the_guest": 0}}, "-1": {"nearest_atoms_Å": {"S": [3.06, 3.09, 3.1, 3.1, 3.1, 3.1, 3.24]}, "guest_off_its_site_Å": 0.59, "largest_move_of_a_host_atom_Å": 0.3, "the_cell's_moment_μB": 0, "highest_filled_orbital": {"eV": -0.16, "percent_on_the_guest": 0}, "lowest_empty_orbital": {"eV": 2.23, "percent_on_the_guest": 0}}}}}, "structure": {"host": {"relaxed_in": "r²SCAN+rVV10", "relaxed_by": "our DFT code", "cell": {"a": 11.467, "b": 3.841, "c": 11.223}, "sites": [["Sb", "4c", 0.029, 0.25, 0.1735], ["Sb", "4c", 0.3524, 0.25, 0.9652], ["S", "4c", 0.0497, 0.25, 0.6223], ["S", "4c", 0.2047, 0.25, 0.3092], ["S", "4c", 0.3759, 0.25, 0.561]], "starting_structure": "a calculated one from the Materials Project"}, "defect_in_r²SCAN+rVV10": {"supercell_vectors_Å": [[0.0, 0.0, -11.223], [0.0, -11.467, 0.0], [-11.522, 0.0, 0.0]], "the_16_nearest_atoms_from_the_guest_by_charge_Å": {"+1": [["S", 1.84, -0.25, -2.36], ["S", -0.1, -1.08, 2.85], ["S", -1.96, 2.2, 0.79], ["S", -0.89, 2.85, -0.86], ["S", -0.14, -3.11, -0.05], ["S", -2.1, -0.17, -2.29], ["S", 2.05, 1.84, 1.48], ["Sb", 3.79, 0.76, 0.16], ["Sb", -4.01, 0.76, -0.13], ["Sb", 1.85, 0.17, 3.83], ["Sb", -0.06, -1.34, -4.12], ["Sb", 1.95, 1.97, -3.38], ["Sb", -2.14, 2.14, -3.16], ["Sb", 1.81, -3.71, 1.73], ["Sb", -2.09, -3.63, 1.73], ["Sb", -2.01, 0.12, 4.14]], "-1": [["S", -0.01, -1.28, 2.8], ["S", 1.96, -0.32, -2.35], ["S", -1.97, -0.32, -2.35], ["S", -0.01, 2.68, -1.59], ["S", -2.13, 1.72, 1.48], ["S", 2.14, 1.72, 1.48], ["S", 0.0, -3.23, -0.13], ["Sb", -3.86, 0.67, 0.15], ["Sb", 3.87, 0.66, 0.15], ["Sb", 1.87, 2.0, -3.21], ["Sb", -1.85, 2.0, -3.21], ["Sb", -0.01, -1.43, -4.1], ["Sb", 1.95, -0.06, 3.91], ["Sb", -1.98, -0.07, 3.91], ["Sb", 1.95, -3.84, 1.65], ["Sb", -1.96, -3.84, 1.64]]}}}, "notes": {"on all the methods": ["Charges from +1 to −1 were calculated, in a supercell of 60 atoms whose images lie 11.2 Å apart. There, at one mean-value k-point, away from Γ, VASP relaxed 41 defect structures with PBEsol, and then, with r²SCAN+rVV10, the best at each charge that the defect held. A relaxation stops, often at its first step in the second functional, once it is predicted to gain under 4 meV more in the first or 8 meV in the second (16 after its first step), and that gain is counted. One that runs out of steps may have up to 50 meV left. The size correction (after Kumagai and Oba) uses a static permittivity of 11 to 126 by axis. Of the structures in PBEsol, 16 began from random distortions on the reported site, at charges of +1 and −1, and eight of these came to no usable end. Where PBEsol left other forms near the best there, the lowest few were relaxed in r²SCAN+rVV10 too. That stage found no clearly lower state that is counted. Each of two sites of Sb had its own search through the charges. The numbers here are for the site Sb1, on which the defect costs least in r²SCAN+rVV10, to within 0.05 eV, at a charge of +1.", "The levels on the other site are only for information, and are from r²SCAN+rVV10's energies in the first supercell, counted from HSE06's valence-band top. On Sb2 it costs 0.18 eV more in mid-gap, and has (+1/−1) at 0.35 eV.", "This Ba has no valence electron left to give once the defect's charge is −1, so at +1 the further holes are on the host's atoms.", "Only the nearest neighbours are listed, so longer bonds may be left out.", "An element's sites are numbered in the order in which the structure lists them.", "Every value leaves out spin–orbit coupling, which in r²SCAN+rVV10 narrows the host's gap by 0.06 eV (4%).", "The host was relaxed with its symmetry kept. On a coarser k-mesh that both codes took, VASP's gap with the supercell's PAW files differs from our DFT code's in HSE06 by −0.042 eV (−2.3%), and in DD-RSH-CAM by −0.082 eV (−4.5%). The conduction-band bottom is set by our DFT code's gap, so depths below it from VASP's cells would change by as much against VASP's own.", "DD-RSH-CAM's share of exact exchange comes from the electronic permittivity in r²SCAN, and wasn't made self-consistent. Fitted to the screening in the random-phase approximation on r²SCAN's bands, its inverse range is 1.24 Å⁻¹.", "The search can still miss a lower structure. In 91 settled defects of a random sample, twelve further random starting structures at each charge that they held lowered the least energy at some Fermi level by over 0.1 eV in 11, in r²SCAN's first supercell. The median of those falls was 0.4 eV (17% of the gap), and the largest 1.9 eV. Counting unstable charges too, 27 of 424 states fell by over 0.1 eV. This record's values include no such further random structures.", "To scale any error here, 0.1 eV is 5.5% of this crystal's gap in HSE06. The tests and other runs of ours that the methods' notes cite mostly used earlier builds of the programs."], "on r²SCAN+rVV10": ["Aligned by the mean electrostatic potential, HSE06's valence-band top lies 0.23 eV below r²SCAN+rVV10's, and its conduction-band bottom 0.15 eV above r²SCAN+rVV10's, whose gap is 1.45 eV with the supercell's settings. Unless it is said below, a deep level stays put while those edges move, so its depth changes by that edge's shift.", "With r²SCAN+rVV10, VASP also relaxed the states that are stable or nearly so in a larger supercell, of 120 atoms whose images lie 16.0 Å apart, and corrected them likewise. That changed their energies by −0.08 eV at +1 and +0.01 eV at −1. In that cell they and the perfect crystal were last relaxed with four k-points in place of one, which by itself changed their energies by up to 0.01 eV. The results include those changes, while the structures are the first cell's. Any other charge takes the change of the nearest one that was repeated. Counting from the valence-band top, the first cell alone gave (+1/−1) at 0.38 eV.", "The level (+1/−1) takes more than one electron at once (negative U), and there the charge 0 lies 0.43 eV higher by a hydrogen-like estimate.", "At a charge of −1, it has 7 S at 3.08 to 3.23 Å, where Sb had 6 S at 2.53 to 3.16 Å, and lies 0.6 Å off the site. At a charge of +1, it has 7 S at 3.00 to 3.13 Å, where Sb had 6 S at 2.53 to 3.16 Å, and lies 0.8 Å off the site, and one S atom has moved 1.0 Å off its site, and two S have formed a bond of 2.07 Å.", "With the Fermi level less than 0.37 eV below the conduction-band bottom its energy is below zero, so it would form until it had pushed the Fermi level back.", "The chemical potentials rest on energies at 0 K in r²SCAN+rVV10, by our DFT code, of the elements, the host and any competing phases, each relaxed within its symmetry and searched for lower magnetic states in small cells. Those phases were picked from lists of known and predicted crystals by earlier calculations and learned potentials' estimates, so one may have been missed. Unmeasured cells that seem to be only the host with a little of the guest weren't counted."], "on HSE06": ["Our DFT code then relaxed the perfect cell and two of the defect's structures in HSE06, on the same lattice but without dispersion forces. The perfect cell's atoms moved by up to 0.03 Å, which gained 0.14 eV, and the defect's structures were given the same moves beforehand. The valence-band top and the gap of 1.84 eV are HSE06's by our DFT code for the crystal's own cell, whose atoms were relaxed likewise, but on a k-mesh and with its symmetry kept. That widened the gap by 0.01 eV.", "At each structure's end our DFT code searched for a lower electronic state, with the net spin free. The atoms were held in that search, so it can miss a state that is lower only once they have moved. For the states that count it found none more than 0.03 eV lower.", "With r²SCAN+rVV10, VASP also relaxed the states that are stable or nearly so in a larger supercell, of 120 atoms whose images lie 16.0 Å apart, and corrected them likewise. That changed their energies by −0.08 eV at +1 and +0.01 eV at −1. In that cell they and the perfect crystal were last relaxed with four k-points in place of one, which by itself changed their energies by up to 0.01 eV. HSE06 wasn't run in that cell, and its energies at those charges are given the same changes. Any other charge takes the change of the nearest one that was repeated.", "As the Fermi level rises through the gap, the defect's charge goes from +1 to −1. (+1/−1) lies 0.49 eV above the valence-band top and 1.35 eV below the conduction-band bottom. It takes more than one electron at once (negative U), and there the charge 0 lies 0.48 eV higher by a hydrogen-like estimate.", "Counting from the valence-band top, the study from r²SCAN+rVV10's energies, in HSE06's gap of 1.83 eV on r²SCAN's structure, has (+1/−1) at 0.43 eV.", "At a charge of −1, it has 7 S at 3.06 to 3.25 Å, where Sb had 6 S at 2.50 to 3.20 Å, and lies 0.6 Å off the site. At a charge of +1, it has 7 S at 3.03 to 3.12 Å, where Sb had 6 S at 2.50 to 3.20 Å, and lies 0.8 Å off the site, and one S atom has moved 1.0 Å off its site, and two S have formed a bond of 2.08 Å.", "The defect's own relaxation in HSE06 gained 0.04 eV at +1 and 0.02 eV at −1."], "on DD-RSH-CAM": ["Our DFT code then relaxed the perfect cell and two of the defect's structures in DD-RSH-CAM, on the same lattice but without dispersion forces. The perfect cell's atoms moved by up to 0.03 Å, which gained 0.10 eV, and the defect's structures were given the same moves beforehand. The valence-band top and the gap of 1.81 eV are DD-RSH-CAM's by our DFT code for the crystal's own cell, whose atoms were relaxed likewise, but on a k-mesh and with its symmetry kept. That widened the gap by 0.01 eV. DD-RSH-CAM's share of exact exchange falls from 100% at short range to 9% at long range, which is the inverse of the crystal's electronic permittivity, and is half way between at 0.4 Å.", "At each structure's end our DFT code searched for a lower electronic state, with the net spin free. The atoms were held in that search, so it can miss a state that is lower only once they have moved. For the states that count it found none more than 0.03 eV lower.", "With r²SCAN+rVV10, VASP also relaxed the states that are stable or nearly so in a larger supercell, of 120 atoms whose images lie 16.0 Å apart, and corrected them likewise. That changed their energies by −0.08 eV at +1 and +0.01 eV at −1. In that cell they and the perfect crystal were last relaxed with four k-points in place of one, which by itself changed their energies by up to 0.01 eV. DD-RSH-CAM wasn't run in that cell, and its energies at those charges are given the same changes. Any other charge takes the change of the nearest one that was repeated.", "As the Fermi level rises through the gap, the defect's charge goes from +1 to −1. (+1/−1) lies 0.48 eV above the valence-band top and 1.33 eV below the conduction-band bottom. It takes more than one electron at once (negative U), and there the charge 0 lies 0.48 eV higher by a hydrogen-like estimate.", "Counting from the valence-band top, the study from r²SCAN+rVV10's energies, in HSE06's gap of 1.8 eV, has (+1/−1) at 0.43 eV. That puts (+1/−1) 1.40 eV below HSE06's conduction-band bottom.", "At a charge of −1, it has 7 S at 3.06 to 3.24 Å, where Sb had 6 S at 2.50 to 3.20 Å, and lies 0.6 Å off the site. At a charge of +1, it has 7 S at 3.03 to 3.12 Å, where Sb had 6 S at 2.50 to 3.20 Å, and lies 0.8 Å off the site, and one S atom has moved 1.0 Å off its site, and two S have formed a bond of 2.08 Å.", "The defect's own relaxation in DD-RSH-CAM gained 0.03 eV at +1 and 0.02 eV at −1."]}, "run_times": ["HSE06 single point, with a search for lower states, in our DFT code (60 atoms): 132 s on 8 vCPUs (AMD EPYC).", "HSE06 relaxation, with a search for lower states, in our DFT code (60 atoms): 11 s on one H100.", "HSE06 band edges of the host in our DFT code, 2 runs (20 atoms): 21 to 49 s each on 16 vCPUs (AMD EPYC, Intel Xeon).", "HSE06 relaxation of the host's own cell in our DFT code (20 atoms): 162 s on 8 vCPUs (Intel Xeon).", "HSE06 relaxation, with a search for lower states, in our DFT code, 2 runs (60 atoms): 566 to 656 s each on 8 vCPUs (Intel Xeon).", "DD-RSH-CAM single point, with a search for lower states, in our DFT code (60 atoms): 189 s on 8 vCPUs (AMD EPYC).", "DD-RSH-CAM relaxation, with a search for lower states, in our DFT code, 3 runs (60 atoms): 157 to 451 s each on 8 vCPUs (AMD EPYC, Intel Xeon).", "DD-RSH-CAM band edges of the host in our DFT code, 2 runs (20 atoms): 25 to 55 s each on 16 vCPUs (AMD EPYC, Intel Xeon).", "DD-RSH-CAM relaxation of the host's own cell in our DFT code (20 atoms): 129 s on 8 vCPUs (AMD EPYC).", "HSE06 single point of a reference in our DFT code, 2 runs (1 to 2 atoms): 9 to 18 s each on 8 vCPUs (AMD EPYC).", "r²SCAN+rVV10 single point, with a search for lower states, in our DFT code, 3 runs (60 atoms): 30 to 120 s each on 8 vCPUs (AMD EPYC, Intel Xeon).", "r²SCAN+rVV10 single point of a reference in our DFT code, 2 runs (1 to 2 atoms): 3 to 6 s each on 8 vCPUs (AMD EPYC, Intel Xeon)."]}